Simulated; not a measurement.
{"property": "formation energy and charge levels of a defect in a 2D semiconductor or insulator", "host": "monolayer InSe (GaSe type)", "formula": "InSe", "defect": "O on a site of Se beside a vacancy on a site of Se in the same plane of atoms", "symbol": "O_Se–v_Se", "series": ["Atoms on a site of Se, beside a vacancy on a site of Se in the same plane of atoms, in monolayer InSe, with what is put in changing", "Monolayers with O on the site of an anion beside a vacancy on the site of an anion in the same plane of atoms, with the host changing"], "method": "Plane-wave PAW DFT in our DFT code, on a free-standing monolayer that repeats only in its plane, with no symmetry and no vibrations. r²SCAN+rVV10 made 83 rough relaxations in a cell of 36 sites at one k-point, from different sites, remade bonds, random moves and net spins, and from the lowest neutral shapes among 120 relaxations in a learned potential. The search had no starts from the learned potential PET-MAD. In 3,051 other cases its starts gave a neutral form over 0.1 eV (4% of a typical gap) below the other first starts' in 1.0%, and such a form of another defect in 2.4%. That test covered only neutral states. r²SCAN+rVV10 relaxed the lowest few at each charge in the main cell of 144 sites at Γ, and HSE06, which has no dispersion here, relaxed the lowest few of those, and each charge's shape at the next. r²SCAN+rVV10 also tried HSE06's lowest. rev-vdW-DF2 relaxed only r²SCAN+rVV10's lowest, or failing that HSE06's. Each of these three functionals has its own lattice, which is held. Forces were brought under 0.025 eV/Å. The charges from −2 to +2 were tried. The screened hybrid is a single point on HSE06's structure. It is r²SCAN with a share of exact exchange that follows the sheet's calculated screening, from 14% at short range to 100% at long range. Spin–orbit coupling is only in the values that name it, which are single points with any moment along the normal. Each listed charge's lowest state in the main cell was tested by our DFT code's search for lower electronic states. A charged cell is corrected to a lone defect by our own form of the dielectric-slab correction (after Komsa and others, Phys. Rev. X 4, 031044), with r²SCAN+rVV10's static polarisabilities and the far atoms' potentials. The large cell has 256 sites.", "lab_check_and_known_error": "This kind missed its lab check for levels, sites and ionisation energies, and passed it for the type of doping. The levels were measured by tunnelling in Mo and W dichalcogenides on substrates, while these sheets are free, and are themselves uncertain by 0.1 to 0.35 eV. With spin–orbit shifts added, HSE06's one-electron levels missed 21 measured depths by 0.30 eV on average (14% of the gap, against a mark of 10%), mostly by being shallower, and ordered 87% of clearly different pairs rightly. Its charge transition levels missed 12 by 0.29 eV (15%), the screened hybrid's by 0.27 (14%), and both ordered only 55% rightly. HSE06 had the measured type of doping in 24 of 26 cases, and the site, shape or spin in 10 of 14, some of them measured on thicker crystals, and two hosts' ionisation energies missed by 3% on average. Before doubtful measurements were set aside those were 25 of 29, 10 of 15 and, for three hosts, 6%. No formation energy was checked against a measurement. In r²SCAN+rVV10, and mostly in Mo and W dichalcogenides, a cell about twice as large moved formation energies and levels by 0.02 eV on average (under 1% of the mean energy or gap), though a shallow carrier's can move by 0.2. In that functional VASP repeated 49 formation energies to 0.02 eV on average (0.7% of their mean size), and 99 levels to under 0.01 eV (0.3% of the gap). In 59 cases from across this kind, a search with three times the starts found an HSE06 state that was over 0.1 eV lower (4% of a typical gap) at 10 of 195 charges, by up to 0.85 eV, though at none in a Mo or W dichalcogenide.", "definitions": "A defect counts as named while its guests stay near their sites and no other atom leaves its own by most of a bond. Other defects of the same atoms, such as swaps, weren't searched in full. Charge transition levels are thermodynamic, between the lowest shapes and spins found at each charge, and include the weakly screened energy of charging a sheet in vacuum. Of the band gaps, only the screened hybrid's and G₀W₀'s have that energy too, so a level just beyond another method's edge (a negative depth) can be inside a free sheet's gap. The screened hybrid's depths can be a few tenths of an eV too large, as its gap is mostly wider than G₀W₀'s and lacks spin–orbit coupling. A substrate or a dielectric would narrow the gap, and make donors and acceptors shallower. A carrier spreads over the cell if its mean weight on the outer half of the atoms is over 60% of that on all. A charge that is only such a carrier isn't counted, and a method that doesn't hold a charge has no value for its levels. A defect that is positive at mid-gap acts as a donor, and one that is negative as an acceptor, while a neutral one may still be a deep trap. There two charges are given where a level lies within 0.1 eV, and a neutral defect's spread carrier counts as given up. The screening length is 2π times the in-plane polarisability. One-electron levels are Kohn–Sham eigenvalues above that method's valence band, aligned by the far atoms with no charge correction. They're among the ten bands on either side of the last filled one, less those that spread over the cell. Without spin or spin–orbit coupling each holds two electrons. HSE06's solid reservoirs have r²SCAN+rVV10's cells, which are scaled to its own minimum unless they hold layers, chains or molecules. In a limit that is rich in one of the host's elements, the monolayer sets the other's, and no further compound is considered. A method in which the monolayer is unstable against its elements has no such limits. Heights count from the bent sheet, and nearest atoms are in Å from the defect's middle, with z along the normal. Moments are Hirshfeld's. A small v is a vacancy.", "notes": ["In HSE06 the charge +2 is stable over less than 0.15 eV, which is within the method's error."], "host_values": {"lattice_constants_Å": {"HSE06": [4.039], "r²SCAN+rVV10": [4.007], "rev-vdW-DF2": [4.049]}, "bonds_in_HSE06_Å": {"In–Se": [2.65], "In–In": [2.8]}, "band_gap_eV": {"HSE06": 2.27, "screened hybrid": 3.18, "r²SCAN+rVV10": 2.07, "rev-vdW-DF2": 1.46, "r²SCAN+rVV10 with spin–orbit coupling": 2.05, "G₀W₀ from r²SCAN, on HSE06's structure": 3.02}, "valence_band_from_the_vacuum_eV": {"HSE06": -6.43, "screened hybrid": -6.95, "r²SCAN+rVV10": -6.27, "rev-vdW-DF2": -6.16, "r²SCAN+rVV10 with spin–orbit coupling": -6.24}, "static_screening_length_in_r²SCAN+rVV10_Å": 40.1, "carriers_trapped_by_the_perfect_sheet": {"about": "In the same cells and methods, the sheet with no defect was searched for a pair of holes or of electrons that traps itself, from joined atoms and broken bonds, and in HSE06 for a single carrier, from a few distortions. A positive depth means that they are lower trapped than in the band, and a negative one that the state is metastable. No barrier to trapping was calculated, and none of this was checked against a measurement.", "states": [{"carriers": "a hole", "structure_in_HSE06": "No bond is made or broken. The largest moment is 0.09 μB, on Se.", "transition": "(+1/0)", "above_the_valence_band_eV": {"HSE06": -0.24, "screened hybrid": 0.2}}, {"carriers": "two holes", "structure_in_HSE06": "One In lies 1.09 Å outwards from a site of In, with 3 Se at 2.52 Å. One In lies 1.09 Å outwards from a site of In, with 3 Se at 2.52 Å. Those two sites are 2.80 Å apart, one above the other.", "transition": "(+2/0)", "above_the_valence_band_eV": {"HSE06": -0.41, "screened hybrid": -0.05, "r²SCAN+rVV10": -0.74}}]}, "formation_energy_eV_per_formula_unit": {"HSE06": -1.29, "r²SCAN+rVV10": -1.2, "rev-vdW-DF2": -0.89}}, "formation_energy_when_neutral_eV": {"from O₂ gas and solid Se (P3_121)": {"HSE06": 1.85, "r²SCAN+rVV10": 1.39, "rev-vdW-DF2": 0.89, "r²SCAN+rVV10 in the large cell": 1.38}, "on the two limits": "They are lower bounds, since a guest's own compounds with the host's elements may form first, which can raise them by several eV.", "In-rich, with O from O₂ gas": {"HSE06": -0.74, "r²SCAN+rVV10": -1.01, "rev-vdW-DF2": -0.89}, "Se-rich, with O from O₂ gas": {"HSE06": 1.85, "r²SCAN+rVV10": 1.39, "rev-vdW-DF2": 0.89}}, "energy_to_part_it_into_its_two_neutral_defects_eV": {"HSE06": -0.01, "r²SCAN+rVV10": -0.05, "rev-vdW-DF2": -0.02}, "charge_with_the_Fermi_level_at_mid_gap": {"HSE06": "0", "screened hybrid": "0", "r²SCAN+rVV10": "0", "rev-vdW-DF2": "0"}, "charges_stable_within_the_gap": {"HSE06": [2, 1, 0, -1], "screened hybrid": [2, 1, 0, -1]}, "charge_transition_levels": [{"transition": "(+2/+1)", "from_the_vacuum_eV": {"HSE06": -6.32, "screened hybrid": -6.45, "r²SCAN+rVV10": -6.54, "rev-vdW-DF2": -6.52, "r²SCAN+rVV10 with spin–orbit coupling": -6.53, "r²SCAN+rVV10 in the large cell": -6.57}, "above_the_valence_band_eV": {"HSE06": 0.11, "screened hybrid": 0.49, "r²SCAN+rVV10": -0.27, "rev-vdW-DF2": -0.36, "r²SCAN+rVV10 with spin–orbit coupling": -0.29, "r²SCAN+rVV10 in the large cell": -0.3}, "below_the_conduction_band_eV": {"HSE06": 2.15, "screened hybrid": 2.68, "r²SCAN+rVV10": 2.34, "rev-vdW-DF2": 1.82, "r²SCAN+rVV10 with spin–orbit coupling": 2.34, "r²SCAN+rVV10 in the large cell": 2.37}}, {"transition": "(+1/0)", "from_the_vacuum_eV": {"HSE06": -5.99, "screened hybrid": -6.06, "r²SCAN+rVV10": -6.08, "rev-vdW-DF2": -6.08, "r²SCAN+rVV10 with spin–orbit coupling": -6.07, "r²SCAN+rVV10 in the large cell": -6.08}, "above_the_valence_band_eV": {"HSE06": 0.44, "screened hybrid": 0.89, "r²SCAN+rVV10": 0.19, "rev-vdW-DF2": 0.08, "r²SCAN+rVV10 with spin–orbit coupling": 0.17, "r²SCAN+rVV10 in the large cell": 0.19}, "below_the_conduction_band_eV": {"HSE06": 1.83, "screened hybrid": 2.29, "r²SCAN+rVV10": 1.88, "rev-vdW-DF2": 1.38, "r²SCAN+rVV10 with spin–orbit coupling": 1.87, "r²SCAN+rVV10 in the large cell": 1.88}}, {"transition": "(0/-1)", "from_the_vacuum_eV": {"HSE06": -4.42, "screened hybrid": -4.53, "r²SCAN+rVV10": -4.49, "rev-vdW-DF2": -4.58, "r²SCAN+rVV10 with spin–orbit coupling": -4.49, "r²SCAN+rVV10 in the large cell": -4.48}, "above_the_valence_band_eV": {"HSE06": 2.01, "screened hybrid": 2.41, "r²SCAN+rVV10": 1.78, "rev-vdW-DF2": 1.58, "r²SCAN+rVV10 with spin–orbit coupling": 1.75, "r²SCAN+rVV10 in the large cell": 1.79}, "below_the_conduction_band_eV": {"HSE06": 0.26, "screened hybrid": 0.77, "r²SCAN+rVV10": 0.29, "rev-vdW-DF2": -0.11, "r²SCAN+rVV10 with spin–orbit coupling": 0.29, "r²SCAN+rVV10 in the large cell": 0.29}}, {"transition": "(-1/-2)", "from_the_vacuum_eV": {"HSE06": -3.69, "screened hybrid": -3.73, "r²SCAN+rVV10": -3.68, "rev-vdW-DF2": -3.88, "r²SCAN+rVV10 with spin–orbit coupling": -3.67, "r²SCAN+rVV10 in the large cell": -3.67}, "above_the_valence_band_eV": {"HSE06": 2.75, "screened hybrid": 3.22, "r²SCAN+rVV10": 2.59, "rev-vdW-DF2": 2.28, "r²SCAN+rVV10 with spin–orbit coupling": 2.57, "r²SCAN+rVV10 in the large cell": 2.6}, "below_the_conduction_band_eV": {"HSE06": -0.48, "screened hybrid": -0.04, "r²SCAN+rVV10": -0.52, "rev-vdW-DF2": -0.81, "r²SCAN+rVV10 with spin–orbit coupling": -0.52, "r²SCAN+rVV10 in the large cell": -0.53}}], "agreement_of_the_methods": "HSE06, r²SCAN+rVV10 and rev-vdW-DF2 agree on the sign of the formation energy from the elements, and span 0.96 eV, or 52% of the largest. HSE06, screened hybrid, r²SCAN+rVV10 and rev-vdW-DF2 agree on its charge at mid-gap. From the vacuum, the 4 functionals' (+2/+1) levels span 0.22 eV, or 10% of HSE06's gap. From the vacuum, the 4 functionals' (+1/0) levels span 0.09 eV, or 4% of HSE06's gap. From the vacuum, the 4 functionals' (0/-1) levels span 0.16 eV, or 7% of HSE06's gap. From the vacuum, the 4 functionals' (-1/-2) levels span 0.20 eV, or 9% of HSE06's gap.", "states": [{"charge": 2, "method": "HSE06", "net_spin_μB": 0, "structure": "One O lies 0.82 Å inwards and 0.15 Å sideways from a site of Se, with 3 In at 2.08, 2.16 and 2.18 Å. Around a taken site of Se, In–In has closed from 4.04 to 3.42 Å. A site of Se is empty, and around it In–In is 4.81 (×2) and 5.10 Å, against 4.04 Å in the perfect sheet. The two sites are 4.04 Å apart, in one plane of atoms. The sheet bends by 0.2 Å across the cell.", "Bader_charges_e": ["O -1.27"], "one_electron_levels_in_the_gap_eV": {"HSE06": ["1.58: empty, 75% on In, 25% on Se", "2.04: empty, 48% on In, 48% on Se"], "r²SCAN+rVV10 with spin–orbit coupling": ["1.12 (×2): empty", "1.75 (×2): empty", "1.94 (×2): empty"]}, "charge_correction_eV": 2.68, "nearest_atoms": ["O 1.03 -1.82 1.67", "In -0.78 -1.09 0.97", "In 2.82 -0.70 1.19", "In 1.07 -3.95 1.23", "In 1.36 3.21 1.06", "In -3.46 3.25 1.12", "Se -2.81 -1.62 2.54", "Se 2.82 1.65 2.52", "Se 4.86 -1.69 2.54", "Se -0.93 -5.08 2.56", "Se 2.99 -5.11 2.58", "In 1.01 -4.05 -1.59", "Se 0.97 5.26 2.58", "Se -5.01 1.83 2.61", "In 3.00 -0.57 -1.60", "Se -3.04 5.32 2.60"]}, {"charge": 1, "method": "HSE06", "net_spin_μB": 1, "structure": "One O lies 0.82 Å inwards and 0.11 Å sideways from a site of Se, with 3 In at 2.09 and 2.17 (×2) Å. Around a taken site of Se, In–In has closed from 4.04 to 3.50 Å. A site of Se is empty, and around it In–In is 3.52, 4.17 and 4.46 Å, against 4.04 Å in the perfect sheet. The two sites are 4.04 Å apart, in one plane of atoms. The sheet bends by 0.2 Å across the cell.", "largest_moments_μB": ["In 0.23", "In 0.21", "In 0.08", "In 0.08"], "Bader_charges_e": ["O -1.27"], "one_electron_levels_in_the_gap_eV": {"HSE06": ["0.40: up, filled, 64% on In, 36% on Se", "2.04: up, empty, 60% on In, 35% on Se", "1.15: down, empty, 68% on In, 32% on Se", "2.13: down, empty, 54% on In, 41% on Se"], "r²SCAN+rVV10 with spin–orbit coupling": ["0.23: filled", "0.71: empty", "1.65: empty", "1.73: empty"]}, "charge_correction_eV": 0.68, "nearest_atoms": ["O 1.01 -1.80 1.64", "In -0.76 -0.94 0.95", "In 2.80 -0.69 1.18", "In 1.06 -3.92 1.20", "In 0.72 2.96 1.17", "In -2.81 3.02 1.20", "Se 2.67 1.66 2.44", "Se -2.76 -1.64 2.50", "Se -4.80 1.84 2.52", "Se 4.85 -1.69 2.54", "Se -0.91 -5.10 2.55", "Se 0.94 5.21 2.54", "Se 2.98 -5.11 2.55", "In 1.02 -4.06 -1.60", "Se -2.98 5.27 2.56", "In 3.01 -0.59 -1.61"]}, {"charge": 0, "method": "HSE06", "net_spin_μB": 0, "structure": "One O lies 0.83 Å inwards and 0.06 Å sideways from a site of Se, with 3 In at 2.11 and 2.16 (×2) Å. A site of Se is empty, and around it In–In is 3.05, 3.82 and 4.10 Å, against 4.04 Å in the perfect sheet. The two sites are 4.04 Å apart, in one plane of atoms. Of the host's atoms, these have drawn together: In–In from 4.04 to 3.05 Å. The sheet bends by 0.2 Å across the cell.", "Bader_charges_e": ["O -1.28"], "one_electron_levels_in_the_gap_eV": {"HSE06": ["0.49: filled, 60% on In, 40% on Se", "2.06: empty, 61% on In, 35% on Se"], "r²SCAN+rVV10 with spin–orbit coupling": ["0.38 (×2): filled", "1.66 (×2): empty"]}, "nearest_atoms": ["O 1.00 -1.78 1.65", "In -0.75 -0.81 0.99", "In 1.04 -3.89 1.22", "In 2.80 -0.68 1.19", "In 0.49 2.79 1.30", "In -2.56 2.85 1.32", "Se 2.65 1.63 2.47", "Se -4.75 1.80 2.54", "Se -2.74 -1.65 2.50", "Se 4.86 -1.71 2.54", "Se 0.93 5.16 2.53", "Se -0.91 -5.11 2.56", "Se 2.98 -5.11 2.55", "In 1.02 -4.04 -1.59", "Se -2.96 5.21 2.55", "In 3.01 -0.57 -1.60"]}, {"charge": -1, "method": "HSE06", "net_spin_μB": 1, "structure": "One O lies 0.80 Å inwards and 0.11 Å sideways from a site of Se, with 3 In at 2.11, 2.13 and 2.17 Å. Around a taken site of Se, In–In has closed from 4.04 to 3.42 Å. A site of Se is empty, and around it In–In is 3.02, 3.23 and 4.00 Å, against 4.04 Å in the perfect sheet. The two sites are 4.04 Å apart, in one plane of atoms. Of the host's atoms, these have drawn together: In–In from 4.04 to 3.02 Å and In–In from 4.04 to 3.23 Å. The sheet bends by 0.2 Å across the cell.", "largest_moments_μB": ["In 0.26", "In 0.11", "In 0.11", "In 0.07", "Se 0.06"], "Bader_charges_e": ["O -1.28"], "one_electron_levels_in_the_gap_eV": {"HSE06": ["0.14: up, filled, 65% on Se, 35% on In", "0.51: up, filled, 56% on In, 43% on Se", "1.39: up, filled, 65% on In, 32% on Se", "0.07: down, filled, 65% on Se, 34% on In", "0.17: down, filled, 64% on Se, 35% on In", "0.64: down, filled, 60% on In, 40% on Se", "2.08: down, empty, 64% on In, 33% on Se"], "r²SCAN+rVV10 with spin–orbit coupling": ["0.07 (×2): filled", "0.16 (×2): filled", "0.47: filled", "0.56: filled", "1.29: filled", "1.77: empty"]}, "charge_correction_eV": 0.66, "nearest_atoms": ["O 1.05 -1.79 1.70", "In 0.34 2.60 1.36", "In 1.00 -3.83 1.20", "In 2.80 -0.67 1.23", "In -0.62 -0.49 1.22", "In -2.65 2.95 1.34", "Se 2.66 1.64 2.52", "Se -2.78 -1.60 2.48", "Se -4.83 1.83 2.54", "Se 0.87 5.10 2.55", "Se -0.95 -5.08 2.53", "Se 4.87 -1.72 2.56", "Se 2.94 -5.11 2.54", "In 0.97 -4.00 -1.60", "In 2.95 -0.57 -1.58", "Se -3.06 5.29 2.60"]}, {"charge": -2, "method": "HSE06", "net_spin_μB": 0, "structure": "One O lies 0.77 Å inwards and 0.21 Å sideways from a site of Se, with 3 In at 2.08, 2.12 and 2.19 Å. Around a taken site of Se, In–In has closed from 4.04 to 3.34 Å. A site of Se is empty, and around it In–In is 2.93, 2.96 and 4.09 Å, against 4.04 Å in the perfect sheet. The two sites are 4.04 Å apart, in one plane of atoms. Of the host's atoms, these have drawn together: In–In from 4.04 to 2.93 Å and In–In from 4.04 to 2.96 Å. The sheet bends by 0.2 Å across the cell.", "Bader_charges_e": ["O -1.28"], "one_electron_levels_in_the_gap_eV": {"HSE06": ["0.00: filled, 63% on Se, 36% on In", "0.15: filled, 64% on Se, 34% on In", "0.31: filled, 62% on Se, 37% on In", "0.71: filled, 56% on In, 43% on Se", "1.52: filled, 65% on In, 32% on Se"], "r²SCAN+rVV10 with spin–orbit coupling": ["0.02 (×2): filled", "0.17 (×2): filled", "0.33 (×2): filled", "0.68 (×2): filled", "1.47 (×2): filled"]}, "charge_correction_eV": 2.68, "nearest_atoms": ["O 1.09 -1.82 1.76", "In 0.19 2.42 1.45", "In 0.99 -3.82 1.18", "In 2.78 -0.63 1.28", "In -0.56 -0.44 1.36", "In -2.67 3.06 1.42", "Se -2.83 -1.57 2.50", "Se 2.68 1.66 2.60", "Se -4.89 1.86 2.54", "Se 0.84 5.13 2.62", "Se 2.92 -5.10 2.54", "Se 4.87 -1.71 2.58", "Se -0.99 -5.04 2.50", "In 2.89 -0.54 -1.54", "In 0.94 -3.94 -1.62"]}], "lowest_neutral_shapes_of_the_search": [{"method": "r²SCAN+rVV10, roughly, in the small cell", "above_the_lowest_eV": 0.0, "net_spin_μB": 0, "structure": "One O lies 0.72 Å inwards and 0.08 Å sideways from a site of Se, with 3 In at 2.11 and 2.19 (×2) Å. Around a taken site of Se, In–In has closed from 4.01 to 3.51 Å. A site of Se is empty, and around it In–In is 3.04, 3.89 and 4.20 Å, against 4.01 Å in the perfect sheet. The two sites are 4.01 Å apart, in one plane of atoms. Of the host's atoms, these have drawn together: In–In from 4.01 to 3.04 Å."}, {"method": "r²SCAN+rVV10, roughly, in the small cell", "above_the_lowest_eV": 0.05, "net_spin_μB": 0, "structure": "One O lies 0.72 Å inwards and 0.09 Å sideways from a site of Se, with 3 In at 2.14, 2.16 and 2.19 Å. A site of Se is empty, and around it In–In is 3.06, 3.89 and 4.30 Å, against 4.01 Å in the perfect sheet. The two sites are 4.01 Å apart, in one plane of atoms. Of the host's atoms, these have drawn together: In–In from 4.01 to 3.06 Å."}, {"method": "r²SCAN+rVV10, roughly, in the small cell", "above_the_lowest_eV": 0.65, "net_spin_μB": 2, "structure": "One O lies 0.75 Å inwards and 0.14 Å sideways from a site of Se, with 3 In at 2.13 and 2.15 (×2) Å. Around a taken site of Se, In–In has closed from 4.01 to 3.46 Å. A site of Se is empty, and around it In–In is 3.30, 3.36 and 4.26 Å, against 4.01 Å in the perfect sheet. The two sites are 4.01 Å apart, in one plane of atoms."}], "run_times": ["r²SCAN+rVV10 single point in our DFT code (36 atoms): 12 s on 4 vCPUs (AMD EPYC).", "r²SCAN+rVV10 rough relaxations of the search, up to eight in turn, in our DFT code, 20 runs (35 atoms): 44 to 957 s each on 4 vCPUs (AMD EPYC 9755).", "relaxations with a learned potential, and not DFT (35 atoms): 2 s on one shared H100.", "r²SCAN+rVV10 single point in our DFT code, 7 runs (143 to 144 atoms): 93 to 461 s each on 16 vCPUs (AMD EPYC, AMD EPYC 9755, Intel Xeon 6975P-C).", "r²SCAN+rVV10 relaxation in our DFT code, 5 runs (143 atoms): 347 to 481 s each on 16 vCPUs (AMD EPYC 9755, Intel Xeon 6975P-C).", "r²SCAN+rVV10 relaxation in our DFT code, in which at least one calculation stopped for want of memory, 4 runs (143 atoms): 290 to 581 s each on 16 vCPUs (AMD EPYC 9755, Intel Xeon 6975P-C).", "r²SCAN+rVV10 relaxation in our DFT code, 9 runs (143 to 255 atoms): 21 to 50 s each on one H100.", "HSE06 single point in our DFT code (144 atoms): 19 s on one H100.", "HSE06 relaxation in our DFT code, 16 runs (143 atoms): 20 to 60 s each on one H100.", "HSE06 search for a lower electronic state in our DFT code, 5 runs (143 atoms): 66 to 91 s each on one H100.", "r²SCAN+rVV10 search for a lower electronic state in our DFT code, in which at least one calculation stopped for want of memory, 4 runs (143 atoms): 207 to 450 s each on 16 vCPUs (AMD EPYC 9755).", "r²SCAN+rVV10 search for a lower electronic state in our DFT code, 4 runs (143 atoms): 20 to 33 s each on one H100.", "screened hybrid single point in our DFT code (144 atoms): 60 s on one H200.", "screened hybrid single point with a search for a lower electronic state in our DFT code, 5 runs (143 atoms): 97 to 228 s each on one H100.", "rev-vdW-DF2 single point in our DFT code (144 atoms): 96 s on 16 vCPUs (AMD EPYC).", "rev-vdW-DF2 relaxation with a search for a lower electronic state in our DFT code, 4 runs (143 atoms): 271 to 998 s each on 16 vCPUs (AMD EPYC 9755).", "r²SCAN+rVV10 spin–orbit single point in our DFT code (144 atoms): 19 s on one H200.", "r²SCAN+rVV10 spin–orbit single point with a search for a lower electronic state in our DFT code, 5 runs (143 atoms): 19 to 66 s each on one H100.", "r²SCAN+rVV10 single point in our DFT code (256 atoms): 21 s on one H100.", "r²SCAN+rVV10 search for a lower electronic state in our DFT code (143 atoms): 990 s on 16 vCPUs (AMD EPYC 9755).", "rev-vdW-DF2 relaxation with a search for a lower electronic state in our DFT code, in which at least one calculation stopped for want of memory (143 atoms): 671 s on 16 vCPUs (Intel Xeon 6975P-C).", "rev-vdW-DF2 relaxation with a search for a lower electronic state in our DFT code (143 atoms): 28 s on one H100."]}